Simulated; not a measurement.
{"formula": "NbSeCl3", "space_group": "P2/c", "property": "point defect", "of": {"defect": "interstitial H"}, "method": {"name": "HSE06 supercell at one k-point, with the atoms held where r²SCAN+rVV10 left them after a search in PBEsol, and corrected for its size", "program": "VASP 6.6.1, with our DFT code for the band gap and the permittivities, and pydefect 0.10.1 for the correction"}, "notes": ["Charges from +3 to −1 were calculated, in a supercell of 80 atoms whose images lie 13.4 Å apart. There, at one mean-value k-point, away from Γ, VASP relaxed 21 defect structures with PBEsol, and then, with r²SCAN+rVV10, the best at each charge that the defect held. A relaxation stops, often at its first step in the second functional, once it is predicted to gain under 4 meV more in the first or 8 meV in the second, and that gain is counted. One that runs out of steps may have up to 50 meV left. The size correction (after Kumagai and Oba) uses a static permittivity of 4.6 to 8.7 by axis.", "Only its likeliest places were calculated, so a lower one may have been missed. Only the nearest neighbours are listed, so longer bonds may be left out."], "caution": "The crystal's structure or ground state is in some doubt; see the notes after the results.", "values": {"host_band_gap_eV": 1.81, "stable_charges": [1, 0, -1], "transition_levels": [{"charges": "+1/0", "above_valence_band_eV": 0.75, "below_conduction_band_eV": 1.06}, {"charges": "0/-1", "above_valence_band_eV": 1.58, "below_conduction_band_eV": 0.23}]}, "structure": {"cell": {"a": 6.255, "b": 6.715, "c": 11.932, "beta": 98.67}, "sites": [["Nb", "4g", 0.0732, 0.145, 0.1459], ["Se", "4g", 0.1719, 0.429, 0.3016], ["Cl", "4g", 0.1563, 0.1793, 0.5446], ["Cl", "4g", 0.2508, 0.0507, 0.8046], ["Cl", "4g", 0.3612, 0.2905, 0.0673]], "relaxed_in": "r²SCAN+rVV10", "starting_structure": "a measured one from the Crystallography Open Database"}, "ground_state": {"method": "r²SCAN+rVV10", "program": "our DFT code", "energy_above_hull_meV_per_atom": 0, "magnetic_order": "none"}, "notes_on_the_results": {"notes": ["VASP then ran HSE06 on three of the defect's structures and on the perfect cell, with the atoms held. Those are the states that were stable in r²SCAN or might become so, and the hybrid hasn't tested any other charge. The valence-band top is the perfect cell's highest level, moved by r²SCAN's step from its k-point to the true top, and the gap of 1.8 eV is HSE06's by our DFT code.", "As the Fermi level rises through the gap, the defect's charge goes from +1 to 0, then −1. (+1/0) lies 0.75 eV above the valence-band top and 1.06 eV below the conduction-band bottom. (0/−1) lies 1.58 eV above the valence-band top and 0.23 eV below the conduction-band bottom.", "Counting from the valence-band top, the study from r²SCAN+rVV10's energies, in the same gap, has (+1/0) at 0.84 eV; (0/−1) at 1.32 eV.", "At a charge of +1, it has 1 Cl at 1.33 Å. At a charge of 0, with one unpaired electron and 82% of the atoms' spin on one Nb, it has 1 Cl at 1.32 Å. At a charge of −1, it has 1 Se at 1.52 Å.", "The remaining notes are on the crystal's structure and ground state.", "At its size, the gap in r²SCAN+rVV10 is typically 20 to 40% too narrow, by our tests, and can be under half the real one."], "on_the_method": {"known_error": "This sort of defect wasn't checked systematically, but donors' levels deeper than 0.1 eV were 0.3 eV from measured ones on average, and anion vacancies' 0.5 eV."}}, "run_times": {"this_property": ["Our DFT code, r²SCAN single point (20 atoms, 24 k-points): 12 s on 4 vCPUs (AMD EPYC).", "Our DFT code, r²SCAN single point (20 atoms, 90 k-points): 11 s on 16 vCPUs (AMD EPYC).", "Our DFT code, r²SCAN single point with band energies, 2 runs (20 atoms, 24 k-points): 15 s (bands at 33 k-points) and 19 s (bands at 76 k-points) on 16 vCPUs (AMD EPYC).", "Our DFT code, r²SCAN single point with band energies (20 atoms, 24 k-points, bands at 8 k-points): 16 s on 4 vCPUs (AMD EPYC).", "Our DFT code, HSE06 single point with band energies (20 atoms, 36 k-points, bands at 2 k-points): 4.6 min on 32 vCPUs (AMD EPYC).", "Our DFT code, r²SCAN single point with band energies (20 atoms, 50 k-points, bands at 4 k-points): 8 s on 16 vCPUs (AMD EPYC).", "Our DFT code, r²SCAN DFPT Γ-point phonons, permittivity and Born charges with their ground state (20 atoms, 48 k-points, further k-points of its own for the field's response): 2.5 min on 16 vCPUs (AMD EPYC).", "pydefect, finite-size charge corrections, 23 runs: 2 to 3 s each on 4 vCPUs (AMD EPYC), summing to 57 s.", "Its runs, timed or not, include those on the perfect crystal, and the semilocal search for the defect's structures."]}}